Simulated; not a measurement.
{"formula": "SrMgSn2Cl8", "space_group": "P2/m", "property": "Bader charges", "method": {"name": "r²SCAN+rVV10, with Bader's analysis of the density", "program": "our DFT code", "known_error": "In our tests on over 100 crystals, our DFT code's and VASP's mean charges of an element differed by 0.01 e in the median, and by about 0.3 e at most, in perchlorates, where our DFT code's match a calculation with all the electrons."}, "notes": ["Sites are numbered by element in the order of the structure's list, and are given only where an element's atoms differ by 0.05 e or more.", "A Bader charge is not an oxidation state: in a salt it's usually smaller, and in an alloy it also counts how the atoms share the space.", "Our own script averages the atoms' charges, and gives any maximum of the density on a bond between two like atoms of a non-metal or metalloid to those atoms.", "The values leave out spin–orbit coupling.", "The remaining notes are on the crystal's structure and ground state.", "The gap of a halide in r²SCAN+rVV10 is typically 25 to 35% too narrow, by our tests."], "structure": {"cell": {"a": 6.26, "b": 8.306, "c": 6.488, "beta": 90.41}, "sites": [["Sr", "1a", 0, 0, 0], ["Mg", "1b", 0, 0.5, 0], ["Sn", "2l", 0.5, 0.2649, 0.5], ["Cl", "2m", 0.2573, 0, 0.6377], ["Cl", "2n", 0.2249, 0.5, 0.677], ["Cl", "4o", 0.2338, 0.2789, 0.144]], "relaxed_in": "r²SCAN+rVV10", "starting_structure": "a calculated one from the Alexandria database"}, "values": {"mean_charges_e": {"Sr": 1.64, "Mg": 1.75, "Sn": 1.37, "Cl": -0.77}, "charges_of_unlike_sites_e": {"Cl1": -0.73, "Cl2": -0.74, "Cl3": -0.79}, "mean_basin_volumes_Å3": {"Sr": 19.1, "Mg": 5.7, "Sn": 22.2, "Cl": 33.1}}, "ground_state": {"method": "r²SCAN+rVV10", "program": "our DFT code", "energy_above_hull_meV_per_atom": 84, "magnetic_order": "none"}, "run_times": {"this_property": ["Our DFT code, r²SCAN+rVV10 single point with Bader charges (12 atoms, 108 k-points): 16 s on 16 vCPUs (Intel Xeon)."]}}